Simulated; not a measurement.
{"material": "amorphous SiO₂/largely crystalline HfO₂ with an oxide layer of 50% Bi and 50% Ge", "family": "dipole layers between amorphous silica and largely crystalline hafnia", "design": {"dopant": "Ge", "codopant": "Bi", "share": 50}, "added_cations_1e14_per_cm2": {"Bi": 3.63, "Ge": 3.63}, "method": "Learned potentials made this structure. NEP89 quenched the two films, and PET-MAD relaxed them, and then, with every mass set to 25 u, melted the middle of the stack at 5000 K, held it at 3200 K for 4.5 ps, cooled it to 1400 K in 9 ps and then to 100 K, and relaxed it. r²SCAN at 500 eV (PAW, Γ point, dipole correction) then relaxed it for up to 12 steps, towards 0.12 eV/Å. Atoms tagged 0 stayed where the potentials put them, and those tagged 2 moved as one body. The undoped stacks' and crystalline oxides' values were calculated beforehand in the DFT code, with the same PAW files. A threshold shift is the vacuum step of a blank, which is the same stack with a layer of HfO₂, less this stack's.", "check_against_measurements": "This method missed its check: for six elements, differences between mean shifts were 0.32 V off, where 0.25 was allowed and predicting no change gives 0.44. That supports a large change's direction, and not its size. The other quantities are unchecked. No measured shift was compared for Bi. No measured shift was compared for Ge.", "limits": "There is no silicon channel, gate metal or fixed charge, and the layer was put at the interface by hand. The potentials have no explicit long-range electrostatics. PET-MAD's energies favour large dipoles more than r²SCAN's do, so it probably exaggerates differences between layers. The slab's free faces can set its gap. The melt's height is fixed by an assumed volume for each oxide, which the added thickness mostly repeats.", "note": "This is one small glass. Its step scatters from glass to glass by 0.6 to 1.2 V, depending on the layer, so only the mean of many is a prediction. A state's shares are as the DFT code divides it among the atoms, and another division would give other shares.", "zero_of_the_shifts": "The blank only adds HfO₂ to HfO₂, which should shift nothing, yet its vacuum step lies 0.26 ± 0.05 V from that of the stack with no layer, for an unknown cause. So the zero of these shifts is unsure by about that much, and those from the blank were mostly more negative than the measured ones.", "threshold_shift_of_all_cells_V": {"mean": -0.493, "standard_error": 0.067, "cells": 128, "mean_from_the_stack_with_no_layer": -0.228}, "r2SCAN": {"vacuum_step_hafnia_less_silica_eV": -0.692, "slab_gap_eV": 3.775, "highest_filled_state_shares": {"Si": 0.0, "O": 0.93, "Hf": 0.05, "Bi": 0.01, "Ge": 0.0}, "lowest_empty_state_shares": {"Si": 0.02, "O": 0.49, "Hf": 0.07, "Bi": 0.38, "Ge": 0.04}, "threshold_shift_V": -1.71, "largest_force_left_eV_per_angstrom": 0.118, "dopants": {"Bi": {"effective_coordination_number": 4.08, "oxygen_bond_angstrom": 2.229, "share_of_its_oxygens_on_Si": 0.41, "share_of_its_oxygens_on_Hf": 0.59}, "Ge": {"effective_coordination_number": 3.96, "oxygen_bond_angstrom": 1.752, "share_of_its_oxygens_on_Si": 0.5, "share_of_its_oxygens_on_Hf": 0.5}}, "Si_O_Si_bridges": 41, "oxygens_on_one_Si": 14, "O_O_bonds": 0}, "structure_from_the_learned_potentials": {"cell_angstrom": [10.5, 10.5, 29.0], "elements": "Si O O O O O Si Si Si O O Si O O O O Si O Si O O Si Si O O O Si O O Si O O Si Si O Si O Si O O Si Si Si O O O O O Si O O O O O O O O O Si O O O Si O Si O Si O O O Si O Hf Hf Hf O O O O O O O O O O O O Hf Hf Hf O O Hf Hf Hf O Hf Hf O Hf Hf O O O O O Hf O O O Hf Hf O Hf O O O Hf O Hf O O O O O O O O Hf O O O O O O Hf Hf Hf O Hf O O O O O O O O O Bi O O Ge O Bi O O O Ge O Bi O Ge Bi O Ge", "tags": "1110001011101001010110000001010001111000110010010101001010110110100101012222112221122111111211222121212111221111211122122111122222122121222111221111111111111111111111", "positions_angstrom": [[9.188, 5.755, 11.0], [8.911, 4.936, 9.62], [4.389, 2.202, 11.086], [1.648, 9.165, 5.434], [3.771, 7.743, 5.056], [7.476, 1.032, 5.697], [4.374, 1.724, 12.647], [8.667, 5.42, 8.11], [6.111, 6.145, 14.729], [4.618, 7.822, 17.95], [8.588, 3.609, 14.668], [5.131, 8.196, 5.843], [9.876, 8.769, 10.71], [7.151, 5.95, 7.99], [3.136, 3.356, 6.999], [4.665, 5.143, 18.299], [9.757, 3.975, 6.087], [5.037, 6.652, 13.609], [4.71, 3.02, 6.971], [6.666, 3.571, 10.575], [1.81, 4.348, 9.188], [0.182, 9.459, 6.05], [2.316, 7.725, 5.752], [6.136, 0.165, 7.719], [9.752, 8.157, 5.712], [8.655, 4.036, 7.276], [6.038, 0.501, 6.159], [2.078, 9.463, 10.528], [9.465, 2.635, 5.282], [1.215, 4.521, 10.723], [4.958, 1.707, 6.033], [1.26, 6.576, 5.333], [10.224, 6.617, 5.897], [3.585, 8.85, 10.664], [4.896, 2.937, 13.588], [5.616, 2.507, 10.041], [8.657, 4.691, 12.149], [5.891, 5.716, 7.001], [1.317, 1.88, 8.3], [0.708, 3.971, 6.804], [6.163, 10.208, 9.267], [8.814, 4.938, 13.809], [0.189, 0.71, 8.459], [9.818, 6.382, 7.469], [7.577, 9.276, 12.08], [0.458, 9.828, 7.626], [9.933, 0.17, 5.334], [6.531, 1.092, 10.052], [9.016, 1.282, 6.05], [0.259, 3.28, 11.086], [6.062, 6.858, 5.827], [0.008, 0.542, 10.037], [9.345, 1.273, 7.671], [4.539, 5.926, 7.892], [3.594, 7.508, 9.753], [2.402, 7.455, 7.362], [8.17, 6.998, 10.974], [9.585, 5.311, 5.159], [0.569, 9.83, 10.999], [2.384, 4.744, 11.808], [4.741, 8.423, 7.414], [3.898, 8.571, 12.237], [8.262, 8.6, 10.792], [5.104, 2.772, 8.515], [3.798, 7.706, 13.614], [5.697, 9.625, 5.336], [1.774, 3.389, 7.87], [0.288, 5.926, 10.93], [5.662, 4.224, 6.401], [5.486, 4.878, 15.503], [3.788, 7.325, 8.169], [7.389, 9.145, 9.519], [4.418, 4.582, 23.504], [7.918, 9.834, 23.523], [6.167, 1.918, 22.408], [7.918, 0.802, 22.13], [0.668, 2.013, 18.334], [6.279, 7.348, 15.85], [6.169, 8.54, 23.892], [4.419, 3.329, 21.92], [7.921, 8.584, 21.937], [7.792, 10.47, 14.499], [2.296, 7.101, 13.732], [6.165, 5.729, 23.937], [6.164, 0.483, 23.944], [7.661, 5.002, 18.156], [6.222, 4.898, 20.236], [0.753, 3.405, 19.826], [4.223, 8.701, 19.835], [6.332, 6.256, 18.641], [7.763, 7.745, 18.16], [4.418, 0.802, 22.122], [1.461, 8.047, 15.832], [9.388, 1.029, 18.561], [4.417, 9.836, 23.519], [0.917, 0.803, 22.123], [0.917, 4.583, 23.51], [7.957, 3.768, 19.722], [4.42, 8.581, 21.936], [6.132, 1.196, 18.042], [7.916, 4.582, 23.508], [2.171, 6.116, 16.162], [2.668, 0.486, 23.94], [6.212, 2.116, 16.076], [9.26, 0.61, 16.537], [2.158, 4.413, 18.827], [2.669, 7.172, 22.417], [9.664, 3.29, 23.883], [9.762, 4.615, 19.807], [6.127, 2.278, 20.169], [4.622, 3.599, 19.847], [0.987, 8.355, 19.704], [9.671, 8.542, 23.893], [8.166, 8.713, 19.818], [5.422, 0.465, 12.836], [9.975, 9.761, 19.35], [7.918, 6.057, 22.124], [9.667, 1.92, 22.412], [4.482, 2.477, 18.181], [9.669, 7.173, 22.418], [2.669, 5.73, 23.938], [2.713, 7.323, 20.274], [6.16, 7.698, 20.234], [7.561, 10.431, 18.935], [9.547, 2.093, 20.324], [2.669, 3.29, 23.875], [0.913, 3.33, 21.926], [9.669, 0.485, 23.944], [2.668, 1.919, 22.406], [7.917, 3.33, 21.923], [2.426, 9.822, 19.906], [9.667, 5.73, 23.938], [0.919, 6.055, 22.124], [7.881, 2.359, 18.227], [0.918, 8.58, 21.936], [8.934, 1.681, 14.838], [0.918, 9.837, 23.519], [6.168, 7.172, 22.416], [6.166, 3.288, 23.877], [3.104, 4.762, 17.188], [4.778, 10.455, 19.079], [5.843, 10.086, 16.622], [4.419, 6.055, 22.119], [2.668, 8.542, 23.89], [0.543, 10.225, 12.54], [3.895, 8.469, 15.112], [7.593, 5.966, 14.139], [2.894, 1.227, 13.085], [0.313, 1.781, 14.295], [8.367, 8.946, 16.235], [10.061, 7.961, 15.552], [3.377, 3.29, 15.857], [5.063, 3.141, 15.33], [1.417, 8.351, 17.754], [8.67, 2.652, 10.758], [4.752, 9.758, 9.971], [2.756, 2.254, 20.265], [10.278, 5.572, 13.938], [7.133, 0.226, 12.91], [1.717, 9.937, 15.1], [2.746, 0.945, 18.507], [9.715, 7.441, 20.317], [5.091, 8.57, 16.438], [1.808, 4.96, 13.842], [8.188, 1.643, 12.7], [1.449, 0.54, 13.819]]}, "structure_after_r2SCAN": {"cell_angstrom": [10.5, 10.5, 29.0], "elements": "Si O O O O O Si Si Si O O Si O O O O Si O Si O O Si Si O O O Si O O Si O O Si Si O Si O Si O O Si Si Si O O O O O Si O O O O O O O O O Si O O O Si O Si O Si O O O Si O Hf Hf Hf O O O O O O O O O O O O Hf Hf Hf O O Hf Hf Hf O Hf Hf O Hf Hf O O O O O Hf O O O Hf Hf O Hf O O O Hf O Hf O O O O O O O O Hf O O O O O O Hf Hf Hf O Hf O O O O O O O O O Bi O O Ge O Bi O O O Ge O Bi O Ge Bi O Ge", "tags": "1110001011101001010110000001010001111000110010010101001010110110100101012222112221122111111211222121212111221111211122122111122222122121222111221111111111111111111111", "positions_angstrom": [[9.286, 5.88, 10.958], [8.967, 5.003, 9.619], [4.491, 2.291, 11.073], [1.648, 9.165, 5.434], [3.771, 7.743, 5.056], [7.476, 1.032, 5.697], [4.523, 1.891, 12.65], [8.667, 5.42, 8.11], [6.393, 6.364, 14.75], [4.955, 8.26, 17.922], [8.795, 3.858, 14.639], [5.131, 8.196, 5.843], [10.024, 8.857, 10.866], [7.151, 5.95, 7.99], [3.136, 3.356, 6.999], [5.031, 5.592, 18.309], [9.757, 3.975, 6.087], [5.32, 6.853, 13.626], [4.71, 3.02, 6.971], [6.756, 3.666, 10.477], [1.837, 4.356, 9.174], [0.182, 9.459, 6.05], [2.316, 7.725, 5.752], [6.136, 0.165, 7.719], [9.752, 8.157, 5.712], [8.655, 4.036, 7.276], [6.038, 0.501, 6.159], [2.212, 9.586, 10.551], [9.465, 2.635, 5.282], [1.288, 4.609, 10.715], [4.958, 1.707, 6.033], [1.26, 6.576, 5.333], [10.224, 6.617, 5.897], [3.708, 8.928, 10.636], [5.221, 3.118, 13.466], [5.7, 2.578, 10.014], [8.76, 4.884, 12.147], [5.891, 5.716, 7.001], [1.317, 1.88, 8.3], [0.708, 3.971, 6.804], [6.29, 10.274, 9.266], [9.044, 5.16, 13.775], [0.189, 0.71, 8.459], [9.818, 6.382, 7.469], [7.643, 9.439, 12.015], [0.458, 9.828, 7.626], [9.933, 0.17, 5.334], [6.63, 1.174, 10.031], [9.016, 1.282, 6.05], [0.321, 3.396, 11.144], [6.062, 6.858, 5.827], [0.05, 0.573, 10.041], [9.345, 1.273, 7.671], [4.539, 5.926, 7.892], [3.622, 7.572, 9.747], [2.402, 7.455, 7.362], [8.279, 7.13, 10.897], [9.585, 5.311, 5.159], [0.709, 9.95, 11.052], [2.487, 4.864, 11.762], [4.741, 8.423, 7.414], [4.142, 8.698, 12.178], [8.405, 8.732, 10.789], [5.104, 2.772, 8.515], [4.078, 7.903, 13.586], [5.697, 9.625, 5.336], [1.774, 3.389, 7.87], [0.382, 6.028, 10.837], [5.662, 4.224, 6.401], [5.794, 5.045, 15.481], [3.788, 7.325, 8.169], [7.588, 9.286, 9.476], [4.89, 5.052, 23.415], [8.39, 10.304, 23.433], [6.64, 2.387, 22.318], [8.39, 1.272, 22.04], [1.102, 2.297, 18.241], [6.497, 7.512, 15.928], [6.642, 9.01, 23.802], [4.891, 3.799, 21.83], [8.394, 9.054, 21.848], [8.018, 10.618, 14.396], [2.572, 7.31, 13.68], [6.638, 6.199, 23.847], [6.637, 0.953, 23.854], [8.039, 5.4, 18.02], [6.71, 5.337, 20.153], [1.198, 3.779, 19.699], [4.665, 9.17, 19.767], [6.734, 6.666, 18.553], [8.202, 8.168, 18.055], [4.89, 1.271, 22.033], [1.864, 8.271, 15.797], [9.812, 1.385, 18.476], [4.89, 10.306, 23.43], [1.39, 1.273, 22.034], [1.39, 5.053, 23.42], [8.42, 4.184, 19.59], [4.892, 9.051, 21.846], [6.612, 1.534, 17.962], [8.389, 5.052, 23.418], [2.718, 6.373, 16.054], [3.14, 0.956, 23.851], [6.742, 2.327, 15.838], [9.413, 0.754, 16.518], [2.51, 4.674, 18.504], [3.142, 7.642, 22.327], [10.137, 3.76, 23.793], [10.233, 5.01, 19.643], [6.632, 2.713, 20.09], [5.139, 4.016, 19.763], [1.428, 8.768, 19.622], [10.143, 9.012, 23.803], [8.612, 9.113, 19.745], [5.524, 0.597, 12.868], [10.405, 10.149, 19.27], [8.391, 6.527, 22.035], [10.139, 2.39, 22.322], [5.073, 2.961, 18.019], [10.142, 7.643, 22.328], [3.142, 6.2, 23.848], [3.175, 7.797, 20.21], [6.616, 8.135, 20.136], [7.97, 10.86, 18.986], [9.992, 2.511, 20.213], [3.141, 3.76, 23.786], [1.386, 3.8, 21.836], [10.141, 0.955, 23.855], [3.14, 2.389, 22.316], [8.39, 3.8, 21.833], [2.857, 10.276, 19.725], [10.14, 6.2, 23.848], [1.392, 6.525, 22.034], [8.334, 2.752, 18.082], [1.391, 9.05, 21.846], [8.941, 1.902, 14.881], [1.39, 10.307, 23.429], [6.641, 7.642, 22.326], [6.639, 3.758, 23.787], [3.665, 4.991, 17.023], [5.227, 10.936, 19.023], [6.214, 10.385, 16.551], [4.892, 6.525, 22.029], [3.14, 9.012, 23.8], [0.738, 10.451, 12.554], [4.226, 8.765, 15.022], [7.884, 6.257, 14.164], [3.03, 1.553, 13.165], [0.359, 1.951, 14.328], [8.754, 9.06, 16.074], [10.482, 8.063, 15.53], [3.784, 3.394, 15.761], [5.449, 3.292, 15.198], [1.821, 8.618, 17.694], [8.756, 2.758, 10.737], [4.887, 9.791, 9.927], [3.253, 2.718, 20.135], [10.526, 5.765, 13.822], [7.249, 0.396, 12.872], [1.968, 10.178, 15.078], [3.216, 1.41, 18.371], [10.168, 7.85, 20.234], [5.413, 8.897, 16.368], [2.034, 5.172, 13.806], [8.22, 1.873, 12.666], [1.578, 0.806, 13.852]]}, "run_times": ["melt and quench of 2 cells with the learned potential PET-MAD, 64 runs (166 atoms): 2,166 to 7,622 s each on 4 vCPUs (AMD EPYC, Intel Xeon).", "r²SCAN relaxation, 128 runs (166 atoms): 136 to 1,329 s each on 16 vCPUs (AMD EPYC, Intel Xeon).", "HSE06 single point, 4 runs (166 atoms): 404 to 640 s each on 16 vCPUs (AMD EPYC, Intel Xeon)."]}